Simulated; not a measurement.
{"formula": "K3SmSi2O7", "space_group": "P6_3/mcm", "property": "orbital make-up of the electronic states", "method": {"name": "r²SCAN, with Löwdin's projections of the states", "program": "our DFT code", "known_error": "In our tests on 61 crystals, our DFT code and VASP agreed within 0.05 eV on a centre and 1 point on a share nine times in ten, but another choice of orbitals often changes a share by 10 to 60% of itself, and typically moves a centre by 0.1 eV, or by 0.3 for an early metal's d and 0.7 for a metal's p."}, "notes": ["Our DFT code projects the states on free atoms' orbitals, made orthogonal by Löwdin's method, and our own script averages over energy, so counts and shares are approximate.", "A shell's centre is the mean energy of the middle 80% of its filled states, over all its element's atoms, and its marks are the means around their 10% and 90% points. Its count includes its share of the bonds, so a formally empty shell has one too.", "What a shell has below the lowest energy that is counted, as in the 2s bands of N, O and F, is left out, so its count can be short.", "Energies are from the valence-band top, and states are counted down to −12 eV, or −17 for K 3p. A shell may have gaps between its marks, so its centre is a mean and needn't be a level. Weight in a distant band can pull a mark far out, and the centre too.", "The shares of the highest filled and the lowest empty state are means over any states that are degenerate with them. Those within 0.3 eV can differ, since a flatter band nearby can outweigh that state.", "The d shell of Sm is wide enough to take in part of the neighbours' states, so its weight in the filled states can be too high.", "The remaining notes are on the crystal's structure and ground state.", "Sm is calculated as trivalent, with its 4f electrons held in the core, so their moment and levels are left out. Its PAW file is pslibrary's, regenerated with an added f projector that was set by agreement with VASP.", "Sm's empty 4f level may really lie below the conduction band, and narrow the gap.", "The gap in r²SCAN is usually too narrow, unless a real 4f level lies inside it."], "caution": "Some of these results are doubtful; see the notes after them.", "structure": {"cell": {"a": 9.992, "c": 14.511}, "sites": [["K", "2b", 0, 0, 0], ["K", "4c", "1/3", "2/3", 0.25], ["K", "12k", 0.3309, 0, 0.0888], ["Sm", "2a", 0, 0, 0.25], ["Sm", "4d", "1/3", "2/3", 0], ["Si", "12k", 0.3406, 0, 0.6435], ["O", "6g", 0.5969, 0, 0.25], ["O", "12k", 0.1783, 0, 0.6455], ["O", "24l", 0.1536, 0.4751, 0.5936]], "relaxed_in": "r²SCAN", "starting_structure": "a calculated one from the Materials Project"}, "values": {"filled_shells": {"K 3p": {"electrons_per_atom": 6.0, "centre_eV": -12.13, "lower_mark_eV": -12.4, "upper_mark_eV": -12.0}, "Sm 5d": {"electrons_per_atom": 1.3, "centre_eV": -2.65, "lower_mark_eV": -4.7, "upper_mark_eV": -0.9}, "Si 3p": {"electrons_per_atom": 0.9, "centre_eV": -3.6, "lower_mark_eV": -5.5, "upper_mark_eV": -1.8}, "O 2p": {"electrons_per_atom": 5.1, "centre_eV": -2.05, "lower_mark_eV": -4.7, "upper_mark_eV": -0.5}}, "shares_within_0.3_eV_of_the_valence_band_top_percent": {"O 2p": 98, "the rest": 1}, "shares_within_0.3_eV_of_the_conduction_band_bottom_percent": {"Sm 5d": 7, "O 2p": 3, "Si 3p": 1, "the rest": 90}, "shares_of_the_highest_filled_state_percent": {"O 2p": 99, "the rest": 1}, "shares_of_the_lowest_empty_state_percent": {"Sm 5d": 6, "O 2p": 1, "the rest": 93}}, "ground_state": {"method": "r²SCAN", "program": "our DFT code", "energy_above_hull_meV_per_atom": 0, "magnetic_order_without_4f_moments": "none"}, "notes_on_the_results": {"notes": ["The highest energy at which K 3p holds most of the states is −11.89 eV, and the next band begins 4.65 eV above that.", "The rest of the states lies in shells that aren't named, such as most elements' outer s, or in no orbital, as between the atoms. At the conduction-band bottom it is so large that the named shells are a poor description. Most metals' empty p shells aren't projected on, so their neighbours' counts and shares take in part of that weight.", "The remaining notes are on the crystal's structure and ground state.", "Learned potentials relaxed some other structures of this formula and put them higher, and DFT didn't calculate them, so one may still be lower."]}, "run_times": {"this_property": ["Our DFT code, r²SCAN single point with density of states (78 atoms, 3×3×3 k-mesh, 196-point k-mesh for the density of states): 2.7 min on 16 vCPUs (AMD EPYC)."]}}